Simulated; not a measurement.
{"formula": "Ba3Sr9Al4O16F4", "space_group": "P422", "property": "effective masses", "method": {"name": "r²SCAN without spin–orbit coupling or phonons, as the bare bands' conductivity masses, averaged over each edge's carriers at 300 K", "program": "The DFT code and BoltzTraP2 26.3.1", "known_error": "In our tests against HSE06 with spin–orbit coupling, r²SCAN's mean masses were 8% off for the electrons of 12 semiconductors and 13% off for the holes of nine, which were mostly too light."}, "notes": ["A carrier's mass is the harmonic mean over directions.", "The distance to the next band is the least at one k-point, among the states within 0.1 eV of the edge.", "The remaining notes are on the crystal's structure and ground state.", "The gap in r²SCAN is typically 20 to 30% too narrow, by our tests."], "values": {"electron_mass_mₑ": 0.72, "electron_masses_by_direction_mₑ": {"in the ab plane": 0.82, "along c": 0.59}, "electron_density_of_states_mass_mₑ": 0.82, "effective_density_of_conduction_states_at_300_K_per_cm3": 1.9e+19, "conduction_bottom_at": "Γ", "distance_to_the_next_conduction_band_eV": 0.0, "hole_mass_mₑ": 2.2, "hole_masses_by_direction_mₑ": {"in the ab plane": 2.8, "along c": 1.6}, "hole_density_of_states_mass_mₑ": 3.7, "effective_density_of_valence_states_at_300_K_per_cm3": 1.8e+20, "valence_top_at": "M", "distance_to_the_next_valence_band_eV": 0.0}, "structure": {"cell": {"a": 6.868, "c": 11.187}, "sites": [["Ba", "1a", 0, 0, 0], ["Ba", "1b", 0, 0, 0.5], ["Ba", "1c", 0.5, 0.5, 0], ["Sr", "1d", 0.5, 0.5, 0.5], ["Sr", "8p", 0.1694, 0.3322, 0.2512], ["Al", "2e", 0.5, 0, 0], ["Al", "2f", 0.5, 0, 0.5], ["O", "8p", 0.1396, 0.3616, 0.8963], ["O", "8p", 0.1429, 0.3633, 0.6024], ["F", "2g", 0, 0, 0.2515], ["F", "2h", 0.5, 0.5, 0.2567]], "relaxed_in": "r²SCAN", "starting_structure": "a calculated one from the Materials Project"}, "ground_state": {"method": "r²SCAN", "program": "dft", "energy_above_hull_meV_per_atom": 0, "magnetic_order": "none"}, "run_times": {"this_property": ["r²SCAN single point with band energies, 6 runs (36 atoms, 16 k-points): from 19 s (bands at 17 k-points) to 2.6 min (bands at 320 k-points) on 16 vCPUs (AMD EPYC), summing to 8.7 min.", "BoltzTraP2, band interpolation and Boltzmann transport (36 atoms, 9 bands, 354 irreducible k-points): 6 s on 4 vCPUs (AMD EPYC).", "Together these used 2.3 vCPU-hours."]}}